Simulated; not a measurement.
{"subject": "BAs with Si on 3.12% of the B sites (1.1×10²¹ cm⁻³)", "series": ["Dopants on 3.12% of the B sites of BAs (1.1×10²¹ cm⁻³)", "Si on B in BAs"], "host": {"name": "BAs", "space_group": "F-43m", "conventional_vectors_ang": {"a": [4.784, 0.0, 0.0], "b": [0.0, 4.784, 0.0], "c": [0.0, 0.0, 4.784]}, "about": "Its lattice was relaxed beforehand in our DFT code, with r²SCAN.", "conduction_edge_at": "0.80 of the way from Γ to X", "valence_edge_at": "Γ"}, "cell": {"about": "One neutral dopant in a periodic cell with the undoped lattice, so the dopants form an ordered array, all of them substitutional, with no pairs, clusters or compensating defects. It doesn't show whether so much can be dissolved, or how much of it would be active in a real sample. In particular, one neutral dopant can't form a negative DX centre by taking another's electron.", "formula": "B31As32Si", "nearest_dopants_apart_ang": 9.6, "vectors_ang": [[9.569, 0.0, 0.0], [0.0, 9.569, 0.0], [0.0, 0.0, 9.569]]}, "structure": {"method": "r²SCAN in VASP 6.6.1 (our patched build), on a k-mesh of 3×3×3, through Γ, with our own optimiser. PBEsol first relaxed 6 starts with no symmetry in a cell of 64 atoms: the dopant on its site, with its neighbours moved out or in, with a bond broken in either of two ways, and shaken. r²SCAN then relaxed the lowest few there, each with the symmetry that it nearly had, and the best once more with no symmetry and a bond stretched. A form with less symmetry is taken only if it's lower by about 0.03 eV. In r²SCAN, a dopant whose valence differs from the replaced atom's began with a moment, and unless one is given lost it, or was lower without it. A hybrid's own relaxation, which wasn't run, might trap a carrier that this leaves free.", "site": "B site, beside 4 As", "point_group": "-43m", "keeps_the_site's_symmetry": true, "dopant's_move_ang": 0.0, "bonds_ang": ["As 2.273", "As 2.273", "As 2.273", "As 2.273"], "the_replaced_atom's_bonds_ang": ["As 2.072", "As 2.072", "As 2.072", "As 2.072"], "atoms_near_the_dopant_ang": ["Si 0.000 0.000 0.000", "As -1.312 1.312 -1.312", "As -1.312 -1.312 1.312", "As 1.312 1.312 1.312", "As 1.312 -1.312 -1.312", "B -0.008 2.426 2.426", "B 0.008 2.426 -2.426", "B 0.008 -2.426 2.426", "B -0.008 -2.426 -2.426", "B 2.426 -0.008 2.426", "B 2.426 0.008 -2.426", "B 2.426 2.426 -0.008", "B 2.426 -2.426 0.008", "B -2.426 0.008 2.426", "B -2.426 -0.008 -2.426", "B -2.426 2.426 0.008", "B -2.426 -2.426 -0.008", "As -1.197 1.197 3.594", "As -1.197 3.594 1.197", "As -1.197 -3.594 -1.197", "As -1.197 -1.197 -3.594", "As 1.197 1.197 -3.594", "As 1.197 3.594 -1.197", "As 1.197 -3.594 1.197", "As 1.197 -1.197 3.594", "As 3.594 1.197 -1.197", "As 3.594 -1.197 1.197", "As -3.594 1.197 1.197", "As -3.594 -1.197 -1.197"]}, "lattice_strain": {"method": "r²SCAN in VASP 6.6.1 (our patched build): the doped cell's stress, less the undoped cell's and corrected for the plane waves' cutoff and the forces left on its atoms, over the host's stiffness. This is the strain that would free the cell, to first order, averaged over the dopant's orientations. It includes the free carriers' own effect. The bands below are at the undoped lattice, and the gap's further change is the undoped host's under this strain, in r²SCAN.", "known_error": "Against measured lattices, for 17 dopants in Si, Ge, diamond, GaAs, GaSb and two oxides, the median error in the strain over the dopants' density was 0.25 Å³, or 9%, with every sign right, which passed our check. In those oxides, Nb's in SrTiO₃ was 1% too large, and Sn's in In₂O₃ 37% too small. It has no layered host.", "mean_linear_strain_percent": 0.498, "linear_strain_over_the_dopants'_density_ang3": 4.36, "gap's_further_change_eV": 0.016}, "bands": {"method": "Each method is a self-consistent run in VASP 6.6.1 (our patched build) on the structure above, with a Gaussian smearing of 0.08 eV and no spin–orbit coupling. Our own script unfolds its orbitals by projecting them on the host's Bloch states. A doped cell's band edge is where most of the weight of the host's edge state has gone, so the dopant's own states may lie in the gap beyond it. Where the dopant splits degenerate states, an edge or valley is the mean of those that fold onto one k-point of the cell. Changes are from the same cell with no dopant, and an edge's own shift is against the mean potential at the cores of the host's atoms beyond the dopant's neighbours. A share on an atom is that of the weight within all the atoms' spheres. Carriers count as free where over half of their orbital (or 35%, if that gives a whole number of them) lies on the host's few states nearest the edge, or nearly all on its nearest dozen, and the edge itself holds some. Two filled orbitals that share one such state evenly count as one. The plane waves reach 330 eV, with the PAW files As_GW, B_GW and Si_GW. The undoped host's Fermi surface for that many carriers comes from fine k-meshes of its primitive cell, in the same method, at 0 K, and gives the rigid bands' values. The unfolded band's shift and slope at 4 pairs of k-points then give the values with the dopant, and those with the same carriers in a uniform background in its place. Those points lie away from the array's Bragg planes, on HSE06's surface for the nearest of 0.5, 1, 2 or 3 carriers in the cell. An ordered array also slows an orbital just by mixing in the host's states that it folds nearby, as a random alloy wouldn't. So the slope is divided by that which the same mixture of up to 14 of the nearest would have in the rigid bands. The Fermi level and the edges keep the array's repulsion between those states, except among nearly level ones, whose mean is taken. The optical mass is ne²/ε₀ωp², with ωp unscreened, so a measured plasma edge lies lower by about √ε∞. It has no enhancement by phonons. None of these functionals has the carriers' dynamical screening, which narrows a real doped crystal's gap, and only the hybrid has part of their exchange. The array folds host states near the conduction edge onto each other, and the dopant's self-consistent potential mixes them. The scattering potential is the root-mean-square matrix element between those that first become nearly level, about 0.01 eV from the edge and 0.66 Å⁻¹ apart, times the cell's volume. Where a second band is nearly level at the same wavevector, the mean includes the element with it too, which may be zero by symmetry. In the Born approximation the rate of scattering between them goes as its square. It isn't a mobility, and says nothing of scattering between other states. It's left out where the dopant mixes them strongly with further levels.", "known_error": "The masses missed our check against measured plasma energies: for 10 pairs of host and dopant, HSE06's median error was 32%, and the meta-GGAs' 19 to 34%. In HSE06, Mo in In₂O₃ got no mass, and counts as a miss. P in Ge was within 1%, Sn in In₂O₃ about 10% too light, C in GaAs 45% too heavy, and Nb in SrTiO₃ 65% too light. Two labs' masses for Al in ZnO themselves differ by a factor of 1.8. The rise of the absorption edge, or of the Fermi level over the valence edge, missed our check: for 10 donors in oxides and GaN, HSE06's was always above the measured one, by a median of 0.24 eV, or 82%, and the meta-GGAs' by 0.23 to 0.29 eV. It had the right order in 39 of the 41 pairs of one lab's samples that differ by over 0.05 eV. The gap's narrowing by carriers missed our check: for Si in β-Ga₂O₃ and Zn in GaAs, HSE06 gave only about 12% of that inferred from measurements, and the meta-GGAs about 5%. In our tests on F in ZnO and Al in Si, a cutoff of 620 eV with finer grids moved the meta-GGAs' change of gap, Fermi level and mass by at most 1%. For Al in 54 atoms of Si, a finer k-mesh moved HSE06's by 3%, 1% and under 1%. The array's shape matters. For 147 dopants in two shapes of cell, scaled to one concentration, r²SCAN's change of gap differed by a median of 0.012 eV (28% of it), and for one in ten by over 0.04 eV, or more than its own size. Between two shapes of cell, for 120 donors and acceptors in r²SCAN, the dopant's effect on the Fermi level differed by a median of 0.006 eV (2% of its depth), and for one in ten by over 0.04 eV (9%). Its effect on the mass differed by under 4% of the mass for nine in ten.", "HSE06, a screened hybrid": {"k_mesh": "2×2×2, shifted off Γ", "spin": "It was run without spin.", "outcome": "Each dopant gives 1 free electron to the host's conduction band, or 1.1×10²¹ cm⁻³.", "undoped_gap_eV": 1.82, "gap_change_eV": -0.09, "conduction_edge": {"shift_eV": -0.134, "weight_kept_percent": 99, "on_the_dopant_percent": 4.2}, "valence_edge": {"shift_eV": -0.044, "weight_kept_percent": 99, "on_the_dopant_percent": 1.2}, "free_electrons": {"with_the_dopant": {"fermi_level_above_the_conduction_edge_eV": 0.298, "fermi_level_above_the_valence_edge_eV": 2.027, "optical_mass_in_electron_masses": 0.369, "unscreened_plasma_energy_eV": 2.07}, "undoped_in_a_uniform_background": {"gap_change_eV": -0.03, "fermi_level_above_the_conduction_edge_eV": 0.308, "optical_mass_in_electron_masses": 0.364, "unscreened_plasma_energy_eV": 2.08}, "undoped_with_rigid_bands": {"fermi_level_above_the_conduction_edge_eV": 0.307, "optical_mass_in_electron_masses": 0.366, "unscreened_plasma_energy_eV": 2.07, "states_at_the_fermi_level_per_eV_cm3": 6.7e+21}}, "band_at_the_fermi_surface": {"slope_over_the_undoped_band's": 0.99, "at_each_pair_of_k_points": [0.96, 0.98, 1.0, 1.0], "with_only_the_seven_nearest_put_down_to_the_array": 0.99, "with_the_array's_own_slowing": 0.94, "weight_kept_percent": 94, "on_the_dopant_percent": 5.1, "mostly_in_its_shell": "s", "on_the_replaced_atom_when_undoped_percent": 1.4}, "scattering_potential_for_electrons_eV_ang3": 18.0}, "r²SCAN, a meta-GGA": {"k_mesh": "6×6×6, shifted off Γ", "spin": "It was run without spin.", "outcome": "Each dopant gives 1 free electron to the host's conduction band, or 1.1×10²¹ cm⁻³.", "undoped_gap_eV": 1.364, "gap_change_eV": -0.066, "conduction_edge": {"shift_eV": -0.114, "weight_kept_percent": 99, "on_the_dopant_percent": 4.1, "split_between": [{"shift_eV": -0.12, "weight_percent": 90}, {"shift_eV": -0.052, "weight_percent": 9}]}, "valence_edge": {"shift_eV": -0.048, "weight_kept_percent": 99, "on_the_dopant_percent": 1.2}, "free_electrons": {"with_the_dopant": {"fermi_level_above_the_conduction_edge_eV": 0.293, "fermi_level_above_the_valence_edge_eV": 1.59, "optical_mass_in_electron_masses": 0.377, "unscreened_plasma_energy_eV": 2.04}, "undoped_in_a_uniform_background": {"gap_change_eV": -0.01, "fermi_level_above_the_conduction_edge_eV": 0.301, "optical_mass_in_electron_masses": 0.37, "unscreened_plasma_energy_eV": 2.06}, "undoped_with_rigid_bands": {"fermi_level_above_the_conduction_edge_eV": 0.301, "optical_mass_in_electron_masses": 0.37, "unscreened_plasma_energy_eV": 2.06, "states_at_the_fermi_level_per_eV_cm3": 6.7e+21}, "rigid_bands'_change_with_spin_orbit_coupling": {"fermi_level's_depth_eV": 0.0, "optical_mass_percent": 0}}, "band_at_the_fermi_surface": {"slope_over_the_undoped_band's": 0.98, "at_each_pair_of_k_points": [0.96, 0.98, 0.99, 0.99], "with_only_the_seven_nearest_put_down_to_the_array": 0.98, "with_the_array's_own_slowing": 0.96, "weight_kept_percent": 96, "on_the_dopant_percent": 4.7, "mostly_in_its_shell": "s", "on_the_replaced_atom_when_undoped_percent": 1.4}, "scattering_potential_for_electrons_eV_ang3": 17.0}, "TASK, a meta-GGA made for band gaps": {"k_mesh": "6×6×6, shifted off Γ", "spin": "It was run without spin.", "outcome": "Each dopant gives 1 free electron to the host's conduction band, or 1.1×10²¹ cm⁻³.", "undoped_gap_eV": 1.574, "gap_change_eV": -0.076, "conduction_edge": {"shift_eV": -0.125, "weight_kept_percent": 99, "on_the_dopant_percent": 4.1, "split_between": [{"shift_eV": -0.136, "weight_percent": 82}, {"shift_eV": -0.071, "weight_percent": 17}]}, "valence_edge": {"shift_eV": -0.049, "weight_kept_percent": 99, "on_the_dopant_percent": 1.1}, "free_electrons": {"with_the_dopant": {"fermi_level_above_the_conduction_edge_eV": 0.305, "fermi_level_above_the_valence_edge_eV": 1.803, "optical_mass_in_electron_masses": 0.352, "unscreened_plasma_energy_eV": 2.12}, "undoped_in_a_uniform_background": {"gap_change_eV": -0.02, "fermi_level_above_the_conduction_edge_eV": 0.313, "optical_mass_in_electron_masses": 0.345, "unscreened_plasma_energy_eV": 2.14}, "undoped_with_rigid_bands": {"fermi_level_above_the_conduction_edge_eV": 0.313, "optical_mass_in_electron_masses": 0.345, "unscreened_plasma_energy_eV": 2.14, "states_at_the_fermi_level_per_eV_cm3": 6.2e+21}}, "band_at_the_fermi_surface": {"slope_over_the_undoped_band's": 0.98, "at_each_pair_of_k_points": [0.96, 0.98, 0.99, 0.99], "with_only_the_seven_nearest_put_down_to_the_array": 0.98, "with_the_array's_own_slowing": 0.97, "weight_kept_percent": 96, "on_the_dopant_percent": 4.6, "mostly_in_its_shell": "p", "on_the_replaced_atom_when_undoped_percent": 1.4}, "scattering_potential_for_electrons_eV_ang3": 22.0}, "LAK, a meta-GGA made for gaps and bonding": {"k_mesh": "6×6×6, shifted off Γ", "spin": "It was run without spin.", "outcome": "Each dopant gives 1 free electron to the host's conduction band, or 1.1×10²¹ cm⁻³.", "undoped_gap_eV": 1.714, "gap_change_eV": -0.072, "conduction_edge": {"shift_eV": -0.12, "weight_kept_percent": 99, "on_the_dopant_percent": 4.4, "split_between": [{"shift_eV": -0.127, "weight_percent": 86}, {"shift_eV": -0.07, "weight_percent": 12}]}, "valence_edge": {"shift_eV": -0.048, "weight_kept_percent": 99, "on_the_dopant_percent": 1.2}, "free_electrons": {"with_the_dopant": {"fermi_level_above_the_conduction_edge_eV": 0.283, "fermi_level_above_the_valence_edge_eV": 1.925, "optical_mass_in_electron_masses": 0.383, "unscreened_plasma_energy_eV": 2.03}, "undoped_in_a_uniform_background": {"gap_change_eV": -0.009, "fermi_level_above_the_conduction_edge_eV": 0.292, "optical_mass_in_electron_masses": 0.375, "unscreened_plasma_energy_eV": 2.05}, "undoped_with_rigid_bands": {"fermi_level_above_the_conduction_edge_eV": 0.292, "optical_mass_in_electron_masses": 0.374, "unscreened_plasma_energy_eV": 2.05, "states_at_the_fermi_level_per_eV_cm3": 6.6e+21}}, "band_at_the_fermi_surface": {"slope_over_the_undoped_band's": 0.98, "at_each_pair_of_k_points": [0.95, 0.97, 0.99, 0.99], "with_only_the_seven_nearest_put_down_to_the_array": 0.98, "with_the_array's_own_slowing": 0.95, "weight_kept_percent": 95, "on_the_dopant_percent": 5.1, "mostly_in_its_shell": "s", "on_the_replaced_atom_when_undoped_percent": 1.4}, "scattering_potential_for_electrons_eV_ang3": 17.0}, "agreement": "The methods agree on the number of free carriers. At the undoped lattice the gap narrows in HSE06, r²SCAN, TASK and LAK. Against the rigid bands', the optical mass changes by no more than 8% in HSE06, r²SCAN, TASK and LAK."}, "repeat_in_a_second_code": {"method": "This case was drawn to be run in PBEsol in both VASP and Quantum ESPRESSO 7.5 (PseudoDojo's norm-conserving potentials, at 90 Ry), on the same structure and k-points. That tests the programs and potentials, and not the functional or our unfolding, since both take VASP's weights. Nor are these strains predictions, as the atoms aren't at rest in PBEsol.", "gap_change_eV": {"VASP": -0.068, "Quantum ESPRESSO": -0.069, "difference_percent": -1}, "conduction_band's_slope_over_the_undoped_one's": {"VASP": 0.983, "Quantum ESPRESSO": 0.982, "difference_percent": 0}, "scattering_potential_for_electrons_eV_ang3": {"VASP": 18, "Quantum ESPRESSO": 18, "difference_percent": 0}, "linear_strain_over_the_dopants'_density_ang3": {"VASP": 4.25, "Quantum ESPRESSO": 4.18, "difference_percent": -2}}, "run_times": ["PBEsol bands of the doped cell in Quantum ESPRESSO (64 atoms): 1,241 s on 32 vCPUs (Intel Xeon).", "PBEsol bands of the undoped cell in Quantum ESPRESSO (64 atoms): 1,283 s on 32 vCPUs (AMD EPYC)."]}